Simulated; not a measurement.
{"formula": "Tl3La2NpTe6", "space_group": "C2/m", "property": "effective masses", "method": {"name": "r²SCAN+rVV10 without spin–orbit coupling or phonons, as the bare bands' conductivity masses, averaged over each edge's carriers at 300 K", "program": "The DFT code and BoltzTraP2 26.3.1", "known_error": "We have no test on magnets or on f bands, whose masses depend strongly on the functional."}, "notes": ["A carrier's mass is the harmonic mean over directions.", "The distance to the next band is the least at one k-point, among the states within 0.1 eV of the edge.", "The moments are held in their order, which a real crystal may have lost at 300 K. Another order, even of nearly the same energy, can halve or double a heavy mass.", "In reality an actinide's 5f bands are much changed by spin–orbit coupling and by correlation, which are left out, so the figures for any edge that is made of them are only a rough guide.", "The remaining notes are on the crystal's structure and ground state.", "A partly filled 5f shell has several states in r²SCAN, and a calculation can end in one that is up to 0.1 eV per atom above the lowest, with another gap and another ranking of the magnetic orders.", "The ground state's moments on neptunium are the spins alone, without the orbital moments that spin–orbit coupling brings. The real moments on neptunium, and their order, may be quite different, or they may vanish.", "With moments on an open 5f shell, the gap in r²SCAN+rVV10 was typically one to two thirds of HSE06's in our tests, both without spin–orbit coupling, which may narrow them.", "With spin–orbit coupling a gap in r²SCAN+rVV10 is usually too narrow, so it needn't be nearer the real one than the gap without.", "r²SCAN+rVV10 can choose the wrong magnetic order, or give one to a crystal that really has none."], "caution": "The crystal's structure or ground state is in some doubt; see the notes after the results.", "structure": {"cell": {"a": 7.969, "b": 13.801, "c": 8.458, "beta": 108.3}, "sites": [["Tl", "2a", 0, 0, 0], ["Tl", "4g", 0, 0.3322, 0], ["La", "4h", 0, 0.1665, 0.5], ["Np", "2d", 0, 0.5, 0.5], ["Te", "4i", 0.247, 0, 0.7248], ["Te", "8j", 0.2384, 0.3359, 0.7232]], "relaxed_in": "r²SCAN+rVV10", "starting_structure": "a calculated one from the Alexandria database"}, "values": {"electron_mass_mₑ": 0.88, "electron_masses_by_direction_mₑ": {"at 2° from a": 0.61, "along b": 0.73, "at 2° from the normal to the ab plane": 2.4}, "electron_density_of_states_mass_mₑ": 2.5, "effective_density_of_conduction_states_at_300_K_per_cm3": 9.8e+19, "distance_to_the_next_conduction_band_of_its_spin_eV": 0.03, "hole_mass_mₑ": 0.34, "hole_masses_by_direction_mₑ": {"at 2° from the normal to the ab plane": 0.28, "along b": 0.38, "at 2° from a": 0.39}, "hole_density_of_states_mass_mₑ": 0.33, "effective_density_of_valence_states_at_300_K_per_cm3": 4.7e+18, "distance_to_the_next_valence_band_of_its_spin_eV": 0.21}, "ground_state": {"method": "r²SCAN+rVV10", "program": "dft", "energy_above_hull_meV_per_atom": 1, "magnetic_order": "antiferromagnetic", "kind_of_order_is_decided_in_this_method": false}, "notes_on_the_results": {"notes": ["The magnetic cell is twice as large as the crystal's primitive cell. That folds the bands, so the next band can be the same one, brought from another wavevector.", "The remaining notes are on the crystal's structure and ground state.", "The magnetic order is undecided, since the lowest states are too close to rank with confidence. The spins lie 8.0 Å or more apart and hardly couple, so they would be paramagnetic at all but the lowest temperatures.", "The gap depends on the order: in r²SCAN+rVV10 and on the same k-points, another state, with a net moment of 4.0 μB per formula unit, has a gap that is 0.07 eV narrower.", "The ground state's band edges weren't searched for again with spin–orbit coupling, so its gap with that may be too wide."]}, "run_times": {"this_property": ["r²SCAN+rVV10 single point with band energies, 6 runs (24 atoms, 48 k-points, spin-polarised): from 1.7 min (bands at 24 k-points) to 9.9 min (bands at 259 k-points) on 16 vCPUs, summing to 43 min.", "BoltzTraP2, band interpolation and Boltzmann transport (24 atoms, 22 bands, 690 irreducible k-points): 19 s on 4 vCPUs (Intel Xeon).", "Together these used 11 vCPU-hours."]}}